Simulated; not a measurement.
{"formula": "InTiSe2", "space_group": "R-3m", "property": "band gap", "method": {"name": "HSE06, without phonons or spin–orbit coupling", "program": "dft", "known_error": "In our tests HSE06 left no gap in two magnets that are measured to have one of about 1 eV or more."}, "notes": ["The calculation keeps the crystal's symmetry, so it could miss a gap that needs orbitals or charges to order, or atoms to pair."], "caution": "Some of these results are doubtful; see the notes after them.", "structure": {"cell": {"a": 3.523, "c": 27.404}, "sites": [["In", "3a", 0, 0, 0], ["Ti", "3b", 0, 0, 0.5], ["Se", "6c", 0, 0, 0.1106]], "relaxed_in": "r²SCAN", "starting_structure": "a calculated one from the Alexandria database"}, "values": {"band_gap_eV": 0.0, "sizes_of_the_largest_moments_within_atomic_spheres_μB": {"Ti": 0.37}}, "ground_state": {"method": "r²SCAN", "program": "dft", "energy_above_hull_meV_per_atom": 47, "band_gap_eV": 0.0, "magnetic_order": "ferromagnetic", "kind_of_order_is_decided_in_this_method": false}, "notes_on_the_results": {"notes": ["Neither spin has a gap at the Fermi level in HSE06.", "HSE06's state is the lower of two that were found with the d or f orbitals filled differently, by 2 meV per atom.", "The remaining notes are on the crystal's structure and ground state.", "The magnetic order is undecided, since the lowest states are too close to rank with confidence. DFT often gives a metal weak moments that the real one lacks, so this one's may not be real."]}, "run_times": {"this_property": ["HSE06 single point with band energies, 2 runs (4 atoms, 169 k-points, bands at 9 k-points, spin-polarised): 41 to 47 s each on 16 vCPUs (AMD EPYC).", "PBEsol+U single point (4 atoms, 32 k-points, spin-polarised): 3 s on 4 vCPUs (AMD EPYC).", "PBEsol+U search for the lowest filling of the orbitals (4 atoms, 32 k-points, spin-polarised, light settings): 15 s on 4 vCPUs (AMD EPYC).", "PBEsol+U single point, 5 runs (4 atoms, 32 k-points, spin-polarised): 4 to 7 s each on 4 vCPUs (AMD EPYC), summing to 23 s.", "Together these used 26 vCPU-minutes."]}}